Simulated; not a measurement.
{"formula": "Na3CeNp2N6", "space_group": "C2/m", "property": "band gap", "method": {"name": "HSE06, without phonons or spin–orbit coupling", "program": "dft", "known_error": "In our tests HSE06 left no gap in two magnets that are measured to have one of about 1 eV or more."}, "notes": ["The calculation keeps the crystal's symmetry, so it could miss a gap that needs orbitals or charges to order, or atoms to pair.", "The remaining notes are on the crystal's structure and ground state.", "r²SCAN leaves the 4f electron of trivalent Ce at the Fermi level, which can make an insulator a metal. A partly filled 4f shell has several states in r²SCAN, and a calculation can end in one that is up to 0.1 eV per atom above the lowest.", "A partly filled 5f shell has several states in r²SCAN, and a calculation can end in one that is up to 0.1 eV per atom above the lowest, with another gap and another ranking of the magnetic orders. In our tests, r²SCAN's volumes for metals with moments on uranium, plutonium or americium ran from 6% too small to 15% too large.", "The ground state's moments on neptunium are the spins alone, without the orbital moments that spin–orbit coupling brings. The real moments on neptunium, and their order, may be quite different, and in many such metals they vanish.", "DFT can miss strong correlation in the 5f bands of neptunium, so the real states at the Fermi level may be quite different.", "r²SCAN can give a metal moments that are too large, or that the real one lacks, and can choose the wrong order."], "structure": {"cell": {"a": 14.776, "b": 3.573, "c": 7.006, "beta": 102.83}, "sites": [["Na", "2a", 0, 0, 0], ["Na", "4i", 0.329, 0, 0.6608], ["Ce", "2c", 0, 0, 0.5], ["Np", "4i", 0.3315, 0, 0.1674], ["N", "4i", 0.1559, 0, 0.6228], ["N", "4i", 0.1891, 0, 0.0609], ["N", "4i", 0.4722, 0, 0.2584]], "relaxed_in": "r²SCAN", "starting_structure": "a calculated one from the Alexandria database"}, "values": {"band_gap_eV": 0.0}, "ground_state": {"method": "r²SCAN", "program": "dft", "energy_above_hull_meV_per_atom": 6, "band_gap_eV": 0.0, "band_gap_with_spin_orbit_eV": 0.0, "magnetic_order": "antiferromagnetic"}, "run_times": {"this_property": ["HSE06 single point with band energies (24 atoms, 48 k-points, bands at 8 k-points, spin-polarised): 51 min on 16 vCPUs (Intel Xeon).", "HSE06 single point with band energies, 3 runs (24 atoms, 48 k-points, bands at 8 k-points, spin-polarised): 22 to 39 min each on 32 vCPUs (Intel Xeon), summing to 84 min.", "PBEsol+U single point, 3 runs (24 atoms, 8 k-points, spin-polarised): 53 to 70 s each on 4 vCPUs (Intel Xeon), summing to 3.0 min.", "PBEsol+U search for the lowest filling of the orbitals (24 atoms, 8 k-points, spin-polarised, light settings): 4.5 min on 4 vCPUs (Intel Xeon).", "Together these used 59 vCPU-hours."]}}